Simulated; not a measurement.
{"formula": "Hf2MnCu", "space_group": "P4/mmm", "property": "optical response and colour of a metal", "method": {"name": "r²SCAN", "program": "dft", "known_error": "In our tests on 21 metals, its reflectance near 633 nm missed the measured one by 4 percentage points in the median, but by 19 to 28 in copper, TiN and AuAl₂, and in an earlier test by 38 in VN."}, "notes": ["The spectrum is that of independent particles, without local fields or spin–orbit coupling. The free electrons' damping isn't calculated, but taken as 0.1 eV. The transitions between bands are smeared by 0.1 eV, and their lifetimes, which would smooth peaks and dips, are left out.", "A reflectance is a flat surface's at normal incidence, and the colour is that of its mirror reflection in daylight. They and ε are means over polarisations. The film is free-standing and has that mean ε, and the sunlight is AM1.5G. The sphere is far smaller than the wavelength, and a value for a range is a mean over photon energy. The dip is the lowest clear local minimum from 390 to 750 nm, and its place is only rough.", "r²SCAN puts the filled d bands of Cu too high, so any transitions from them begin too low, in a true metal by some tenths of an eV. These are the figures of the magnetic order that is given, and can change much with that order. The plasma energy and colour can be far off if the moments are false.", "The lowest plasmon is taken as the first energy at which ε₁ rises through zero with an ε₂ under 2, or under 5 if that zero is sharp. The strongest peak of energy loss can lie far higher. Over 8 eV ε₁ often grazes zero, so the plasmon can be many eV wide, and another zero could have counted. Its energy hasn't been tested against measurement.", "The remaining notes are on the crystal's structure and ground state.", "r²SCAN can give a metal moments that are too large, or that the real one lacks, and can choose the wrong order."], "structure": {"cell": {"a": 3.19, "c": 6.798}, "sites": [["Hf", "2g", 0, 0, 0.2551], ["Mn", "1c", 0.5, 0.5, 0], ["Cu", "1d", 0.5, 0.5, 0.5]], "relaxed_in": "r²SCAN", "starting_structure": "a calculated one from the Alexandria database"}, "values": {"unscreened_plasma_energy_of_free_electrons_eV": 4.37, "least_unscreened_plasma_energy_over_polarisations_eV": 3.13, "polarisation_of_plasmon_and_onset": "across c", "lowest_plasmon_eV": 17.13, "interband_onset_eV": null, "reflectance_percent": {"450 nm": 40, "550 nm": 49, "633 nm": 47, "650 nm": 47}, "permittivity_at_633_nm": {"ε1": 1.1, "ε2": 14}, "dip_in_reflectance": {"wavelength_nm": 400, "reflectance_percent": 38}, "interband_ε2": {"0.5 eV": 86, "0.75 eV": 51, "1 eV": 29, "1.25 eV": 18, "1.5 eV": 16, "2 eV": 14, "3 eV": 10, "5 eV": 11}, "colour_CIELAB": {"L*": 74, "a*": -3, "b*": 8, "C*": 8}, "sunlight_absorbed_by_an_opaque_piece_percent": 43, "daylight_through_a_10_nm_film_percent": 32, "width_of_hyperbolic_range_eV": 0.0, "absorption_of_a_small_sphere_in_water_um2_per_um3": {"400 to 700 nm": 19, "700 to 1350 nm": 7.5}, "mean_interband_ε2_from_800_to_2500_nm": 36}, "ground_state": {"method": "r²SCAN", "program": "dft", "energy_above_hull_meV_per_atom": 81, "magnetic_order": "ferromagnetic"}, "notes_on_the_results": {"notes": ["The free electrons' plasma energy is 4.37 eV (4.9 across c and 3.1 along c). The plasmon is given for light polarised across c, where the crystal conducts best. That polarisation's ε₁ first rises through zero at 1.81 eV, but with an ε₂ of 13 that is too damped to count as a plasmon. The lowest zero that is sharp, or has little loss, is the plasmon at 17.13 eV.", "For light polarised across c, the ε₂ of the transitions between bands is already over 1 at 0.3 eV, the lowest energy that is looked at, so no onset is given. A clear window, in which it stays under 1 just above the plasmon, is looked for only where the plasmon lies under 5 eV.", "At 633 nm, by axis, ε is 1.9 + 14i across c and −0.48 + 14i along c. Depending on the polarisation, it reflects 45% across c and 49% along c, a contrast of 3 points by the unrounded values.", "The absorption of a small sphere of it in water has no strong, clear peak between 0.5 and 5 eV, but rises to 48 μm² per μm³ by 5 eV. The sphere's plasmon needs ε₁ near −3.5 and a small ε₂.", "From 3.99 eV to 4.40 eV, ε₁ is negative for one polarisation and positive for another, and that is the widest of several such stretches. But to count as hyperbolic it has to be larger in size than ε₂ in both, and no such range is 0.05 eV wide. Within that stretch it comes nearest at 4.16 eV, where ε is 1.9 + 12i across c and −1.6 + 10i along c."]}, "run_times": {"this_property": ["r²SCAN single point with independent-particle optics (4 atoms, 3,072 k-points, 1,536-point k-mesh for the optics, 83 bands, k·p interpolation between the k-points, spin-polarised): 3.1 min on 4 vCPUs (AMD EPYC)."]}}